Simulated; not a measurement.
{"formula": "LaMgCu", "space_group": "P-62m", "property": "orbital make-up of the electronic states", "method": {"name": "r²SCAN, with Löwdin's projections of the states", "program": "our DFT code", "known_error": "In our tests on 61 crystals, our DFT code and VASP agreed within 0.05 eV on a centre and 1 point on a share nine times in ten, but another choice of orbitals often changes a share by 10 to 60% of itself, and typically moves a centre by 0.1 eV, or by 0.3 for an early metal's d and 0.7 for a metal's p."}, "notes": ["Our DFT code projects the states on free atoms' orbitals, made orthogonal by Löwdin's method, and our own script averages over energy, so counts and shares are approximate.", "A shell's centre is the mean energy of the middle 80% of its filled states, over all its element's atoms, and its marks are the means around their 10% and 90% points. Its count includes its share of the bonds, so a formally empty shell has one too.", "Energies are from the Fermi level, and states are counted down to −12 eV, or −17 for La 5d. A shell may have gaps between its marks, so its centre is a mean and needn't be a level. Weight in a distant band can pull a mark far out, and the centre too.", "Densities of states are of both spins, and are converged to about 5%, except beside narrow peaks and in dips. Those at the Fermi level are averaged over about 0.1 eV, so beside a steep edge they take in its tail.", "The rest of the states lies in shells that aren't named, such as most elements' outer s, or in no orbital, as between the atoms. Most metals' empty p shells aren't projected on, so their neighbours' counts and shares take in part of that weight.", "The d shell of La is wide enough to take in part of the neighbours' states, so its weight in the filled states and at the Fermi level can be too high.", "The f shell of La is empty in the free atom, so its count is mixed in from other states, and its weight in the filled states and at the Fermi level depends much on the projection."], "values": {"filled_shells": {"La 5d": {"electrons_per_atom": 2.6, "centre_eV": -1.67, "lower_mark_eV": -3.8, "upper_mark_eV": -0.2}, "La 4f": {"electrons_per_atom": 0.2, "centre_eV": -1.17, "lower_mark_eV": -3.3, "upper_mark_eV": -0.1}, "Cu 3d": {"electrons_per_atom": 9.7, "centre_eV": -3.18, "lower_mark_eV": -3.5, "upper_mark_eV": -2.9}}, "states_at_the_fermi_level_per_eV_per_atom": 0.9, "mean_states_per_eV_per_atom_in_ranges_from_the_fermi_level": {"−1.5 to 0 eV": 0.56, "−0.3 to 0 eV": 0.75, "0 to 0.3 eV": 0.89, "0 to 1.5 eV": 0.82}, "shares_at_the_fermi_level_percent": {"La 5d": 56, "La 4f": 7, "Cu 3d": 3, "the rest": 35}, "states_at_the_fermi_level_per_eV_per_atom_of_its_element": {"La 5d": 1.5, "La 4f": 0.18, "Cu 3d": 0.075}}, "structure": {"cell": {"a": 7.801, "c": 4.079}, "sites": [["La", "3f", 0.4201, 0, 0], ["Mg", "3g", 0.7683, 0, 0.5], ["Cu", "1a", 0, 0, 0], ["Cu", "2d", "1/3", "2/3", 0.5]], "relaxed_in": "r²SCAN", "starting_structure": "a calculated one from the Materials Project"}, "ground_state": {"method": "r²SCAN", "program": "our DFT code", "energy_above_hull_meV_per_atom": 9, "magnetic_order": "none"}, "notes_on_the_results": {"notes": ["Within 1.5 eV of the Fermi level the density of states, per eV and atom and averaged over about 0.1 eV, is highest (1.08) at +1.20 eV. Within 1.5 eV of the Fermi level it is lowest (0.25) at −1.25 eV."]}, "run_times": {"this_property": ["Our DFT code, r²SCAN single point with density of states (9 atoms, 324 k-points, 1,600-point k-mesh for the density of states): 33 s on 16 vCPUs (AMD EPYC)."]}}